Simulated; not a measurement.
{"formula": "V2O3(SeO4)2", "space_group": "C2/c", "property": "point defect", "of": {"defect": "Nb on V's site"}, "method": {"name": "r²SCAN supercell at one k-point, searched from several starting structures in PBEsol, relaxed in VASP, given its energies by single points in our DFT code, corrected for its size, and set against HSE06's band edges", "program": "VASP 6.6.1 for the supercells' structures, with our DFT code for their energies, our DFT code for the band edges and the permittivity, and pydefect 0.10.1 for the correction", "known_error": "Twenty-nine levels of Ti to Cu, nearly all in tetrahedral semiconductors, were 0.2 eV from measured ones on average, but both in gaps of over 3.5 eV were 0.8 too high; formation energies were 0.5 eV off for Schottky and Frenkel pairs, nearly all in halides, and a like calculation of neutral oxygen vacancies was 0.8 eV off; those tests had no 4d or 5d guest. All those tests but the oxygen vacancies' had VASP's energies for the supercells, and not our DFT code's. The cells weren't relaxed again in our DFT code, which would usually change the energies only slightly. A capture's relaxation and emission peak are more sensitive to that."}, "notes": ["Charges from +4 to −2 were calculated, in a supercell of 90 atoms whose images lie 9.8 Å apart. There, at one mean-value k-point, away from Γ, VASP relaxed 23 defect structures with PBEsol, and then, with r²SCAN, the best at each charge that the defect held. A relaxation stops, often at its first step in the second functional, once it is predicted to gain under 4 meV more in the first or 8 meV in the second, and that gain is counted. One that runs out of steps may have up to 50 meV left. The size correction (after Kumagai and Oba) uses a static permittivity of 7.6 to 17.9 by axis.", "Where Nb has a partly filled d or f shell, its levels are less sure, since r²SCAN misplaces such a shell.", "The remaining notes are on the crystal's structure and ground state.", "In our tests on thirteen oxides of pentavalent V, the gap in r²SCAN was from 13% narrower than the measured one to 30% wider, and more often wider."], "caution": "Some of these results are doubtful; see the notes after them.", "structure": {"cell": {"a": 15.398, "b": 5.567, "c": 9.815, "beta": 111.54}, "sites": [["V", "8f", 0.1214, 0.0863, 0.2933], ["Se", "8f", 0.1467, 0.3647, 0.5995], ["O", "4e", 0, 0.1123, 0.25], ["O", "8f", 0.0909, 0.4059, 0.1254], ["O", "8f", 0.0956, 0.1095, 0.6181], ["O", "8f", 0.1474, 0.3634, 0.4306], ["O", "8f", 0.1514, 0.1157, 0.9113], ["O", "8f", 0.2445, 0.151, 0.2805]], "relaxed_in": "r²SCAN", "starting_structure": "a calculated one from the Materials Project"}, "values": {"host_band_gap_eV": 3.74, "stable_charges": null, "transition_levels": [{"charges": "+3/0", "above_valence_band_eV": null, "below_conduction_band_eV": null}], "formation_energy_with_fermi_level_at_valence_band_top_eV": {"+4": null, "+3": null, "+2": null, "+1": -0.56, "0": 0.3}, "formation_energy_with_fermi_level_in_mid_gap_eV": 0.3, "growth_for_these_energies": {"chemical_potentials_from_elements_at_0_K_eV": {"Nb": -10.27, "V": -8.76}, "in_equilibrium_with": ["the phases into which the crystal would decompose, in its place", "solid V₂O₃(SeO₃)₂ from the Materials Project", "solid Nb₂O₂(Se₂O₅)(SeO₃)₂ from the Materials Project", "solid NbVO₅ from the Materials Project"]}, "unpaired_electrons": {"+3": null, "0": 0}}, "ground_state": {"method": "r²SCAN", "program": "our DFT code", "energy_above_hull_meV_per_atom": 28, "magnetic_order": "none"}, "notes_on_the_results": {"notes": ["Aligned by the mean electrostatic potential, HSE06's valence-band top lies 0.77 eV below r²SCAN's, and its conduction-band bottom 0.55 eV above r²SCAN's, whose gap is 2.41 eV with the supercell's settings. Unless it is said below, a deep level stays put while those edges move, so its depth changes by that edge's shift.", "The formation energies and levels are from single points in our DFT code with r²SCAN, at the same k-point, on the structures that VASP relaxed: the perfect cell's and the defect's at charges of +4, +3, +2, +1 and 0. The elements' energies are our DFT code's too, as the chemical potentials are. The structures, the spins, the orbitals that decide which states count and the relaxation that follows a capture are VASP's. So are r²SCAN's own gap and band edges above, and the energy by which the perfect crystal traps a carrier, which therefore compares only roughly with the energies here.", "At a charge of 0, it has 4 O at 1.72 to 2.08 Å, where V had 4 O at 1.56 to 1.98 Å. At a charge of +3, with one unpaired electron and 86% of the atoms' spin on two O, it has 6 O at 1.87 to 2.15 Å, where V had 5 O at 1.56 to 1.99 Å, and lies 0.6 Å off the site, and one O atom has moved 1.4 Å off its site, and two O have formed a bond of 1.35 Å.", "By these energies the crystal can't form from O₂ at 1000 K and 1 bar (−1.10 eV for O), so, of the growths that its competing phases allow, the one that needs the least of that gas is taken, whether or not it is the best. These energies put the crystal 24 meV per atom above its competing phases of other formulas, which is within the functional's error, so it is taken as level with them, which narrows the chemical potentials' range or fixes them.", "With the Fermi level near enough to the valence-band top its energy is below zero, so it would form until it had pushed the Fermi level back.", "The size correction reaches 2.1 eV, so the energy at a charge of +4 is less sure. By this method, but for the move of the valence-band top to HSE06's, the last hole at a charge of +3 is bound hardly more deeply, if at all, than one that traps itself in the perfect crystal, which gains 0.67 eV with its self-interaction avoided. So it may belong or pass to the host, and that charge may not be stable. An electron that might trap itself beside it wasn't sought. Only the nearest neighbours are listed, so longer bonds may be left out. In such a compound of V, HSE06's gap may be too wide as well as too narrow, and the levels' depths err with it. The edges' error also passes into the formation energies of charged states, and of those with a shallow or localised carrier.", "With two or more holes, this defect may have a lower structure than the search found, since the atoms around it can then bond or move in more ways than were tried. So the values that this is likeliest to change aren't given, and the others are for the structures that were found."]}, "run_times": {"this_property": ["Our DFT code, r²SCAN single point, 7 runs: from 16 s (30 atoms, 30 k-points) to 1.8 min (90 atoms, 1 k-point, spin-polarised, charged cell) on 4 vCPUs (Intel Xeon), summing to 5.5 min.", "Our DFT code, HSE06 single point with band energies (30 atoms, 30 k-points, bands at 2 k-points): 4.3 min on 16 vCPUs (AMD EPYC).", "Our DFT code, r²SCAN single point with band energies (30 atoms, 60 k-points, bands at 4 k-points): 10 s on 16 vCPUs (AMD EPYC).", "Our DFT code, r²SCAN DFPT Γ-point phonons, permittivity and Born charges with their ground state (30 atoms, 36 k-points, further k-points of its own for the field's response): 6 s on one H100 GPU.", "pydefect, finite-size charge corrections, 25 runs: 2 to 4 s each on 4 vCPUs, summing to 68 s.", "Its runs, timed or not, include those on the perfect crystal, and any on an element, but not those behind its hull of competing phases."]}}